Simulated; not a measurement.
{"formula": "CaY2Cu6", "space_group": "P6/mmm", "property": "optical response and colour of a metal", "method": {"name": "r²SCAN", "program": "dft", "known_error": "In our tests on 21 metals, its reflectance near 633 nm missed the measured one by 4 percentage points in the median, but by 19 to 28 in copper, TiN and AuAl₂, and in an earlier test by 38 in VN."}, "notes": ["The spectrum is that of independent particles, without local fields or spin–orbit coupling. The free electrons' damping isn't calculated, but taken as 0.1 eV. The transitions between bands are smeared by 0.1 eV, and their lifetimes, which would smooth peaks and dips, are left out.", "A reflectance is a flat surface's at normal incidence, and the colour is that of its mirror reflection in daylight. They and ε are means over polarisations. The film is free-standing and has that mean ε, and the sunlight is AM1.5G. The sphere is far smaller than the wavelength, and a value for a range is a mean over photon energy. The dip is the lowest clear local minimum from 390 to 750 nm, and its place is only rough.", "r²SCAN puts the filled d bands of Cu too high, so any transitions from them begin too low, in a true metal by some tenths of an eV.", "The lowest plasmon is taken as the first energy at which ε₁ rises through zero with an ε₂ under 2, or under 5 if that zero is sharp. The strongest peak of energy loss can lie far higher. Over 8 eV ε₁ often grazes zero, so the plasmon can be many eV wide, and another zero could have counted. Its energy hasn't been tested against measurement."], "values": {"unscreened_plasma_energy_of_free_electrons_eV": 4.53, "least_unscreened_plasma_energy_over_polarisations_eV": 4.14, "polarisation_of_plasmon_and_onset": "across c", "lowest_plasmon_eV": 12.08, "interband_onset_eV": null, "reflectance_percent": {"450 nm": 47, "550 nm": 60, "633 nm": 73, "650 nm": 73}, "permittivity_at_633_nm": {"ε1": -12, "ε2": 9.8}, "dip_in_reflectance": {"wavelength_nm": 460, "reflectance_percent": 47}, "interband_ε2": {"0.5 eV": 95, "0.75 eV": 42, "1 eV": 35, "1.25 eV": 24, "1.5 eV": 17, "2 eV": 8.8, "3 eV": 9.1, "5 eV": 4.2}, "plasmonic_quality_−ε1/ε2_at_633_nm": 1.2, "colour_CIELAB": {"L*": 83, "a*": 7, "b*": 14, "C*": 15}, "sunlight_absorbed_by_an_opaque_piece_percent": 31, "daylight_through_a_10_nm_film_percent": 43, "width_of_hyperbolic_range_eV": 0.0, "absorption_of_a_small_sphere_in_water_um2_per_um3": {"400 to 700 nm": 26, "700 to 1350 nm": 4.4}, "mean_interband_ε2_from_800_to_2500_nm": 37}, "structure": {"cell": {"a": 7.255, "c": 3.655}, "sites": [["Ca", "1a", 0, 0, 0], ["Y", "2c", "1/3", "2/3", 0], ["Cu", "6k", 0.3348, 0, 0.5]], "relaxed_in": "r²SCAN", "starting_structure": "a calculated one from the Alexandria database"}, "ground_state": {"method": "r²SCAN", "program": "dft", "energy_above_hull_meV_per_atom": 31, "magnetic_order": "none"}, "notes_on_the_results": {"notes": ["The free electrons' plasma energy is 4.53 eV (4.7 across c and 4.1 along c). The plasmon is given for light polarised across c, where the crystal conducts best. With the transitions between bands, the lowest plasmon lies at 12.08 eV, where that polarisation's ε₁ rises through zero and ε₂, with the free electrons' part, is 0.66.", "Up to 8 eV, the mean ε₂ of the transitions between bands has a local peak of 9.4 at 2.9 eV. For light polarised across c, the ε₂ of the transitions between bands is already over 1 at 0.3 eV, the lowest energy that is looked at, so no onset is given. A clear window, in which it stays under 1 just above the plasmon, is looked for only where the plasmon lies under 5 eV.", "At 633 nm, by axis, ε is −14 + 8.1i across c and −8.3 + 13i along c. Depending on the polarisation, it reflects 78% across c and 63% along c, a contrast of 15 points.", "The absorption of a small sphere of it in water has no strong, clear peak between 0.5 and 5 eV, but rises to 113 μm² per μm³ by 5 eV. The sphere's plasmon needs ε₁ near −3.5 and a small ε₂.", "From 2.67 eV to 3.00 eV, ε₁ is negative for one polarisation and positive for another. But to count as hyperbolic it has to be larger in size than ε₂ in both, and no such range is 0.05 eV wide. Within that stretch it comes nearest at 2.88 eV, where ε is −4.8 + 9.6i across c and 0.78 + 9.2i along c."]}, "run_times": {"this_property": ["r²SCAN single point with independent-particle optics (9 atoms, 432 k-points, 139 bands, k·p interpolation between the k-points): 85 s on 4 vCPUs (AMD EPYC)."]}}